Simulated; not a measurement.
{"series": "On InF₃(01-12), a reagent hands one NMe₂ to one In atom, and leaves with one of the surface's halogen atoms", "what_changes": "the reagent", "about": "These values are gathered from the members' own records, and the series may have further members that aren't given here. A pair of members is compared in the methods that have both. The methods disagree on it if two put it in opposite orders, each by more than any stated margin, and it's otherwise too close to tell if one is within that margin. Signs are counted likewise. A percentage is null where the mean size is within the margin. Agreement between methods doesn't show that they're right.", "quantities": [{"quantity": "the adsorption energy, in eV", "methods_and_checks": ["A model of a step in thermal atomic layer etching. Materials and reagents are varied systematically, so this pair needn't be a known or workable etch. A star marks what is bound to the surface. Each gas is the one written molecule, though some would condense or form dimers, as those of Al and Ga do strongly. Plane-wave PAW DFT on slabs in the DFT code, with no zero-point terms. A learned potential proposed the structures, r²SCAN+rVV10 converged them, and any other method is a single point on those. This sort missed our check against the temperatures at which chlorosilanes begin to exchange Cl for F on fluoride powders, which tests only an order. Over 14 cases, the path's highest point over the free reagent in r²SCAN+rVV10 put 16 of 22 like pairs (73%) in the measured order, where the mark was 75% and chance gives 50%. No other reagent or sort of surface was tested. Si(CH₃)₄, which doesn't react, lay above SiCl₄ on 5 of the 5 fluorides that have both values, where the mark was 5 of 6. No single step's measured barrier was found. RPBE has no dispersion term, so can put a state that dispersion binds, as it does a large adsorbed molecule, far too high. The methods' agreement is therefore also counted without it. A search with twice the effort and another seed led DFT to a highest saddle or a product over 0.1 eV lower in 8 of 28 repeated cases (by up to 1.19 eV), and to another sort of outcome in 3. On bare oxides alone, it found a lower one in 4 of 7. "], "members": [{"member": "Ga(NMe₂)₃", "note": "F* + Ga(NMe₂)₃ → NMe₂* + GaF(NMe₂)₂. NMe₂ is dimethylamide. The gas is bound as an adduct, by its Ga to the surface's F. The gap all but closes on the way. Its own record lists a doubt.", "r²SCAN+rVV10": -3.05, "HSE06-D3(BJ)": -2.92, "rev-vdW-DF2": -2.76, "RPBE": -1.01}, {"member": "Si(CH₃)₃(NMe₂)", "note": "F* + Si(CH₃)₃(NMe₂) → NMe₂* + SiF(CH₃)₃. NMe₂ is dimethylamide. Its own record lists a doubt.", "r²SCAN+rVV10": -1.13, "HSE06-D3(BJ)": -0.97, "rev-vdW-DF2": -0.9, "RPBE": 0.48}], "agreement": {"margin": 0.03, "all methods but RPBE": {"on_each_member's_sign": {"agree": 2, "disagree": 0}, "on_each_pair's_order": {"agree": 1, "disagree": 0}}, "all methods": {"on_each_member's_sign": {"agree": 1, "disagree": 1}, "on_each_pair's_order": {"agree": 1, "disagree": 0}}, "HSE06-D3(BJ) against r²SCAN+rVV10": {"on_each_member's_sign": {"agree": 2, "disagree": 0}, "on_each_pair's_order": {"agree": 1, "disagree": 0}, "mean_difference": 0.145, "mean_absolute_difference_as_percent_of_the_mean_size": 6.9, "mean_absolute_difference_in_changes_between_members_as_percent_of_their_mean_size": 1.6}, "rev-vdW-DF2 against r²SCAN+rVV10": {"on_each_member's_sign": {"agree": 2, "disagree": 0}, "on_each_pair's_order": {"agree": 1, "disagree": 0}, "mean_difference": 0.26, "mean_absolute_difference_as_percent_of_the_mean_size": 12.4, "mean_absolute_difference_in_changes_between_members_as_percent_of_their_mean_size": 3.1}, "RPBE against r²SCAN+rVV10": {"on_each_member's_sign": {"agree": 1, "disagree": 1}, "on_each_pair's_order": {"agree": 1, "disagree": 0}, "mean_difference": 1.82, "mean_absolute_difference_as_percent_of_the_mean_size": 87.3, "mean_absolute_difference_in_changes_between_members_as_percent_of_their_mean_size": 22.4}}}, {"quantity": "the reaction energy, in eV", "methods_and_checks": ["A model of a step in thermal atomic layer etching. Materials and reagents are varied systematically, so this pair needn't be a known or workable etch. A star marks what is bound to the surface. Each gas is the one written molecule, though some would condense or form dimers, as those of Al and Ga do strongly. Plane-wave PAW DFT on slabs in the DFT code, with no zero-point terms. A learned potential proposed the structures, r²SCAN+rVV10 converged them, and any other method is a single point on those. This sort missed our check against the temperatures at which chlorosilanes begin to exchange Cl for F on fluoride powders, which tests only an order. Over 14 cases, the path's highest point over the free reagent in r²SCAN+rVV10 put 16 of 22 like pairs (73%) in the measured order, where the mark was 75% and chance gives 50%. No other reagent or sort of surface was tested. Si(CH₃)₄, which doesn't react, lay above SiCl₄ on 5 of the 5 fluorides that have both values, where the mark was 5 of 6. No single step's measured barrier was found. RPBE has no dispersion term, so can put a state that dispersion binds, as it does a large adsorbed molecule, far too high. The methods' agreement is therefore also counted without it. A search with twice the effort and another seed led DFT to a highest saddle or a product over 0.1 eV lower in 8 of 28 repeated cases (by up to 1.19 eV), and to another sort of outcome in 3. On bare oxides alone, it found a lower one in 4 of 7. "], "members": [{"member": "Ga(NMe₂)₃", "note": "F* + Ga(NMe₂)₃ → NMe₂* + GaF(NMe₂)₂. NMe₂ is dimethylamide. The gap all but closes on the way. The surface after is in the lowest form that was found with the ligand on that atom, and not the path's own. Its own record lists a doubt.", "r²SCAN+rVV10": -0.45, "rev-vdW-DF2": -0.51, "RPBE": -0.1, "HSE06-D3(BJ)": -0.47, "ωB97M-V": -0.44}, {"member": "Si(CH₃)₃(NMe₂)", "note": "F* + Si(CH₃)₃(NMe₂) → NMe₂* + SiF(CH₃)₃. NMe₂ is dimethylamide. Its own record lists a doubt.", "r²SCAN+rVV10": -0.83, "HSE06-D3(BJ)": -0.81, "rev-vdW-DF2": -0.84, "RPBE": -0.39}], "agreement": {"margin": 0.03, "all methods but RPBE": {"on_each_member's_sign": {"agree": 2, "disagree": 0}, "on_each_pair's_order": {"agree": 1, "disagree": 0}}, "all methods": {"on_each_member's_sign": {"agree": 2, "disagree": 0}, "on_each_pair's_order": {"agree": 1, "disagree": 0}}, "rev-vdW-DF2 against r²SCAN+rVV10": {"on_each_member's_sign": {"agree": 2, "disagree": 0}, "on_each_pair's_order": {"agree": 1, "disagree": 0}, "mean_difference": -0.035, "mean_absolute_difference_as_percent_of_the_mean_size": 5.5, "mean_absolute_difference_in_changes_between_members_as_percent_of_their_mean_size": 13.2}, "HSE06-D3(BJ) against r²SCAN+rVV10": {"on_each_member's_sign": {"agree": 2, "disagree": 0}, "on_each_pair's_order": {"agree": 1, "disagree": 0}, "mean_difference": 0.0, "mean_absolute_difference_as_percent_of_the_mean_size": 3.1, "mean_absolute_difference_in_changes_between_members_as_percent_of_their_mean_size": 10.5}, "RPBE against r²SCAN+rVV10": {"on_each_member's_sign": {"agree": 2, "disagree": 0}, "on_each_pair's_order": {"agree": 1, "disagree": 0}, "mean_difference": 0.395, "mean_absolute_difference_as_percent_of_the_mean_size": 61.7, "mean_absolute_difference_in_changes_between_members_as_percent_of_their_mean_size": 23.7}}}]}